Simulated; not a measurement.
{"material": "amorphous SiO₂/largely crystalline HfO₂ with an oxide layer of 75% Dy and 25% Sn", "family": "dipole layers between amorphous silica and largely crystalline hafnia", "design": {"dopant": "Dy", "codopant": "Sn", "share": 25}, "added_cations_1e14_per_cm2": {"Dy": 5.44, "Sn": 1.81}, "method": "Learned potentials made this structure. NEP89 quenched the two films, and PET-MAD relaxed them, and then, with every mass set to 25 u, melted the middle of the stack at 5000 K, held it at 3200 K for 4.5 ps, cooled it to 1400 K in 9 ps and then to 100 K, and relaxed it. r²SCAN in our DFT code at 500 eV (PAW, Γ point, dipole correction) then relaxed it for up to 12 steps, towards 0.12 eV/Å. Atoms tagged 0 stayed where the potentials put them, and those tagged 2 moved as one body. The undoped stacks' and crystalline oxides' values were calculated beforehand in our DFT code, with the same PAW files. A threshold shift is the vacuum step of a blank, which is the same stack with a layer of HfO₂, less this stack's. The learned potential is poor for open 4f shells, so it melted Y in place of Dy, and only the DFT relaxation tells the two apart. There Dy is trivalent, with its 4f electrons held in the core, so their levels are left out of the gap.", "check_against_measurements": "This method missed its check: for six elements, differences between mean shifts were 0.32 V off, where 0.25 was allowed and predicting no change gives 0.44. That supports a large change's direction, and not its size. The other quantities are unchecked. Measured with Dy alone, in other stacks: about −0.25 V from a 1 nm cap, of which an unknown share reached the interface (Van Elshocht et al., Journal of Vacuum Science and Technology B 27, 209, 2009). No measured shift was compared for Sn.", "limits": "There is no silicon channel, gate metal or fixed charge, and the layer was put at the interface by hand. The potentials have no explicit long-range electrostatics. PET-MAD's energies favour large dipoles more than r²SCAN's do, so it probably exaggerates differences between layers. The slab's free faces can set its gap. The melt's height is fixed by an assumed volume for each oxide, which the added thickness mostly repeats.", "note": "This is one small glass. Its step scatters from glass to glass by 0.6 to 1.2 V, depending on the layer, so only the mean of many is a prediction. A state's shares are as our DFT code divides it among the atoms, and another division would give other shares.", "caution": "Some of these results are doubtful; see the notes after them.", "zero_of_the_shifts": "The blank only adds HfO₂ to HfO₂, which should shift nothing, yet its vacuum step lies 0.26 ± 0.05 V from that of the stack with no layer, for an unknown cause. So the zero of these shifts is unsure by about that much, and those from the blank were mostly more negative than the measured ones. This layer's mean shift is negative from the blank and positive from the stack with no layer, so the calculation doesn't show which way it moves a threshold.", "threshold_shift_of_all_cells_V": {"mean": -0.245, "standard_error": 0.073, "cells": 123, "mean_from_the_stack_with_no_layer": 0.01}, "r2SCAN": {"vacuum_step_hafnia_less_silica_eV": -1.333, "slab_gap_eV": 2.718, "highest_filled_state_shares": {"Si": 0.01, "O": 0.95, "Hf": 0.04, "Dy": 0.0, "Sn": 0.0}, "lowest_empty_state_shares": {"Si": 0.02, "O": 0.52, "Hf": 0.07, "Dy": 0.03, "Sn": 0.36}, "threshold_shift_V": -0.147, "largest_force_left_eV_per_angstrom": 0.506, "dopants": {"Dy": {"effective_coordination_number": 5.16, "oxygen_bond_angstrom": 2.255, "share_of_its_oxygens_on_Si": 0.5, "share_of_its_oxygens_on_Hf": 0.5}, "Sn": {"effective_coordination_number": 4.41, "oxygen_bond_angstrom": 2.001, "share_of_its_oxygens_on_Si": 0.33, "share_of_its_oxygens_on_Hf": 0.56}}, "Si_O_Si_bridges": 41, "oxygens_on_one_Si": 14, "O_O_bonds": 0}, "structure_from_the_learned_potentials": {"cell_angstrom": [10.5, 10.5, 29.0], "elements": "Si O Si O O O O O O Si O O Si O O O Si O O O Si O O O Si O O O O O Si O Si Si Si Si Si Si O O O O O Si Si O O O Si O O Si O Si Si O O Si O Si O O O O Si O O O O O Si O O Hf O O O O O O O O Hf Hf O Hf O O Hf O O O O O O O O O Hf Hf Hf Hf Hf Hf Hf O Hf O O O O O Hf Hf Hf Hf O O O Hf O O O Hf O O O Hf O O O O O Hf Hf O O O O Hf O Hf O O O Dy Dy Dy O O O O O Sn O O Dy O O Dy O Dy O Sn O", "tags": "001010011000010001111111000001010000111000110110110101100110010001101110211221221112112121212112221212111221111211212211222211222212122112121221111111111111111111111", "positions_angstrom": [[4.132, 8.754, 5.767], [2.688, 8.373, 5.065], [7.943, 9.612, 15.26], [7.721, 10.191, 6.128], [7.817, 1.593, 12.14], [3.812, 10.216, 6.374], [1.936, 1.716, 5.885], [4.131, 2.468, 10.216], [2.084, 3.526, 13.418], [5.612, 3.394, 6.478], [0.353, 2.418, 7.975], [10.269, 0.332, 6.481], [8.254, 7.881, 8.302], [9.307, 2.737, 10.154], [8.756, 3.938, 7.737], [3.432, 5.638, 8.185], [9.342, 2.672, 8.568], [0.91, 6.252, 12.642], [2.873, 8.082, 11.781], [3.765, 4.912, 14.793], [3.939, 8.664, 10.698], [6.758, 3.225, 10.418], [4.673, 3.368, 12.974], [1.714, 6.408, 10.105], [0.407, 1.832, 6.436], [3.043, 1.366, 8.154], [9.001, 9.326, 8.285], [4.945, 4.82, 6.055], [0.233, 7.231, 5.386], [9.304, 10.401, 15.613], [9.237, 6.753, 5.825], [3.609, 7.996, 9.281], [8.638, 3.799, 6.11], [2.546, 6.866, 8.81], [3.883, 5.871, 6.63], [1.753, 7.31, 5.912], [2.141, 6.588, 11.719], [7.818, 6.789, 13.966], [5.574, 1.0, 9.053], [9.83, 2.774, 5.609], [2.514, 5.866, 5.735], [5.71, 3.415, 8.083], [1.862, 0.177, 13.988], [9.019, 3.366, 16.287], [7.04, 8.724, 5.909], [9.1, 5.875, 14.364], [1.544, 1.432, 16.565], [8.46, 1.379, 8.09], [3.489, 4.419, 13.242], [7.189, 10.392, 14.064], [4.424, 7.41, 6.655], [6.907, 0.301, 12.517], [5.634, 8.903, 5.104], [7.094, 8.131, 11.191], [8.109, 2.929, 11.286], [9.16, 6.843, 7.448], [8.917, 5.226, 5.397], [5.641, 2.617, 9.482], [7.815, 7.556, 9.823], [3.354, 1.25, 6.586], [6.888, 8.104, 7.43], [7.863, 3.2, 15.197], [7.098, 3.296, 5.813], [4.581, 2.198, 6.074], [8.854, 0.055, 7.24], [5.325, 0.506, 12.469], [3.563, 10.279, 10.439], [1.863, 7.658, 7.532], [6.431, 6.23, 14.535], [5.463, 8.25, 11.043], [3.97, 0.998, 9.455], [8.114, 7.74, 5.162], [9.182, 1.653, 23.881], [1.558, 1.67, 18.623], [0.025, 5.113, 19.999], [6.374, 1.65, 23.931], [9.183, 5.155, 23.878], [0.138, 8.64, 20.097], [1.444, 3.402, 22.119], [3.939, 8.651, 23.882], [5.4, 8.664, 20.101], [8.044, 5.39, 20.206], [1.587, 8.641, 18.571], [10.478, 10.4, 23.508], [5.328, 5.127, 19.683], [4.242, 3.448, 19.8], [3.934, 1.658, 23.877], [1.02, 8.607, 16.456], [7.811, 1.652, 22.408], [1.359, 5.379, 16.539], [3.975, 6.901, 21.922], [0.072, 1.743, 20.063], [9.189, 8.654, 23.882], [2.839, 1.616, 20.257], [0.402, 6.925, 18.36], [3.931, 5.155, 23.882], [6.372, 5.151, 23.932], [3.968, 3.409, 21.922], [6.978, 5.373, 18.246], [5.228, 6.902, 23.508], [9.458, 6.913, 19.841], [2.562, 5.153, 22.406], [9.338, 3.393, 19.589], [6.918, 8.72, 18.582], [4.321, 6.934, 19.765], [6.694, 3.402, 22.118], [10.48, 6.902, 23.503], [8.077, 8.596, 20.304], [3.983, 1.837, 15.107], [8.127, 1.58, 20.297], [8.255, 10.311, 18.38], [9.22, 3.401, 21.924], [1.57, 5.206, 18.589], [7.057, 1.536, 18.403], [7.81, 5.152, 22.408], [4.274, 10.41, 19.818], [9.222, 10.4, 21.924], [1.124, 5.153, 23.929], [7.265, 3.493, 18.868], [9.571, 10.432, 19.86], [1.123, 1.651, 23.935], [6.38, 8.654, 23.933], [6.697, 10.401, 22.116], [5.223, 3.402, 23.506], [8.304, 7.153, 18.08], [6.776, 9.342, 16.361], [6.698, 6.903, 22.121], [5.23, 10.4, 23.506], [1.447, 10.402, 22.12], [3.973, 10.399, 21.925], [0.575, 3.422, 18.323], [9.223, 6.904, 21.922], [8.837, 4.83, 17.127], [2.566, 8.653, 22.408], [2.56, 1.653, 22.408], [5.344, 1.78, 19.773], [2.832, 5.107, 20.286], [1.45, 6.904, 22.114], [10.401, 3.405, 15.372], [10.474, 3.401, 23.508], [8.616, 4.102, 12.189], [7.815, 8.652, 22.409], [1.13, 8.651, 23.931], [2.847, 8.733, 20.272], [5.716, 7.107, 18.168], [10.336, 4.457, 13.334], [2.111, 3.429, 15.834], [5.769, 3.396, 15.107], [5.684, 4.9, 16.759], [5.695, 10.352, 18.349], [7.593, 7.173, 12.39], [0.551, 10.414, 18.425], [2.93, 6.948, 18.36], [4.799, 6.591, 15.824], [6.014, 1.85, 16.731], [7.528, 9.648, 11.527], [3.456, 1.422, 13.067], [8.424, 8.113, 14.79], [3.133, 10.304, 18.131], [4.765, 0.192, 16.368], [3.07, 3.397, 18.14], [10.059, 6.69, 16.299], [3.364, 5.552, 12.093], [0.778, 10.386, 15.588], [8.94, 2.28, 17.544]]}, "structure_after_r2SCAN": {"cell_angstrom": [10.5, 10.5, 29.0], "elements": "Si O Si O O O O O O Si O O Si O O O Si O O O Si O O O Si O O O O O Si O Si Si Si Si Si Si O O O O O Si Si O O O Si O O Si O Si Si O O Si O Si O O O O Si O O O O O Si O O Hf O O O O O O O O Hf Hf O Hf O O Hf O O O O O O O O O Hf Hf Hf Hf Hf Hf Hf O Hf O O O O O Hf Hf Hf Hf O O O Hf O O O Hf O O O Hf O O O O O Hf Hf O O O O Hf O Hf O O O Dy Dy Dy O O O O O Sn O O Dy O O Dy O Dy O Sn O", "tags": "001010011000010001111111000001010000111000110110110101100110010001101110211221221112112121212112221212111221111211212211222211222212122112121221111111111111111111111", "positions_angstrom": [[4.132, 8.754, 5.767], [2.688, 8.373, 5.065], [8.517, 9.975, 14.935], [7.721, 10.191, 6.128], [8.096, 1.732, 12.115], [3.812, 10.216, 6.374], [1.936, 1.716, 5.885], [4.198, 2.459, 10.244], [2.793, 3.804, 13.279], [5.612, 3.394, 6.478], [0.353, 2.418, 7.975], [10.269, 0.332, 6.481], [8.254, 7.881, 8.302], [9.41, 2.84, 10.141], [8.756, 3.938, 7.737], [3.432, 5.638, 8.185], [9.342, 2.672, 8.568], [1.127, 6.313, 12.745], [2.859, 8.255, 11.773], [4.445, 5.3, 14.666], [3.958, 8.735, 10.675], [6.846, 3.16, 10.343], [5.34, 3.832, 12.749], [1.761, 6.43, 10.156], [0.407, 1.832, 6.436], [3.043, 1.366, 8.154], [9.001, 9.326, 8.285], [4.945, 4.82, 6.055], [0.233, 7.231, 5.386], [9.845, 10.857, 15.114], [9.237, 6.753, 5.825], [3.633, 7.986, 9.297], [8.638, 3.799, 6.11], [2.546, 6.866, 8.81], [3.883, 5.871, 6.63], [1.753, 7.31, 5.912], [2.274, 6.712, 11.727], [8.06, 7.247, 13.919], [5.581, 0.992, 8.99], [9.83, 2.774, 5.609], [2.514, 5.866, 5.735], [5.71, 3.415, 8.083], [2.323, 0.581, 13.593], [9.72, 3.592, 16.029], [7.04, 8.724, 5.909], [9.206, 6.187, 14.332], [2.21, 1.676, 16.216], [8.46, 1.379, 8.09], [4.101, 4.787, 13.082], [7.38, 10.674, 13.979], [4.424, 7.41, 6.655], [7.154, 0.447, 12.368], [5.634, 8.903, 5.104], [7.128, 8.231, 11.146], [8.198, 3.065, 11.217], [9.16, 6.843, 7.448], [8.917, 5.226, 5.397], [5.692, 2.588, 9.446], [7.811, 7.567, 9.82], [3.354, 1.25, 6.586], [6.888, 8.104, 7.43], [8.634, 3.525, 14.839], [7.098, 3.296, 5.813], [4.581, 2.198, 6.074], [8.854, 0.055, 7.24], [5.608, 0.695, 12.214], [3.59, 10.329, 10.417], [1.863, 7.658, 7.532], [6.643, 7.188, 14.748], [5.504, 8.408, 11.049], [3.992, 1.01, 9.419], [8.114, 7.74, 5.162], [9.968, 1.955, 23.499], [2.314, 1.949, 18.258], [0.794, 5.389, 19.612], [7.159, 1.953, 23.549], [9.969, 5.457, 23.497], [0.952, 8.972, 19.72], [2.229, 3.704, 21.738], [4.724, 8.954, 23.5], [6.194, 8.894, 19.692], [8.825, 5.741, 19.836], [2.303, 9.036, 18.136], [11.263, 10.702, 23.126], [6.108, 5.428, 19.329], [5.004, 3.751, 19.44], [4.719, 1.96, 23.495], [1.601, 8.938, 16.042], [8.597, 1.955, 22.026], [2.013, 5.65, 16.183], [4.76, 7.203, 21.54], [0.86, 2.023, 19.701], [9.975, 8.956, 23.5], [3.624, 1.894, 19.863], [1.309, 7.236, 18.015], [4.716, 5.458, 23.501], [7.158, 5.453, 23.55], [4.754, 3.711, 21.54], [7.864, 5.613, 17.986], [6.013, 7.204, 23.126], [10.313, 7.241, 19.49], [3.348, 5.455, 22.024], [10.125, 3.641, 19.275], [7.715, 9.004, 18.203], [5.086, 7.215, 19.409], [7.479, 3.704, 21.736], [11.266, 7.204, 23.122], [8.892, 8.896, 19.919], [4.68, 2.12, 14.799], [8.901, 1.843, 19.931], [9.0, 10.59, 18.015], [10.005, 3.703, 21.542], [2.304, 5.412, 18.204], [7.805, 1.806, 18.074], [8.596, 5.455, 22.026], [5.025, 10.694, 19.429], [10.008, 10.703, 21.542], [1.91, 5.455, 23.547], [8.07, 3.757, 18.599], [10.311, 10.722, 19.505], [1.909, 1.953, 23.553], [7.166, 8.956, 23.552], [7.483, 10.703, 21.734], [6.009, 3.705, 23.124], [9.153, 7.438, 17.723], [7.532, 9.574, 16.136], [7.484, 7.206, 21.739], [6.016, 10.703, 23.124], [2.232, 10.705, 21.738], [4.759, 10.701, 21.543], [1.3, 3.678, 17.91], [10.009, 7.206, 21.54], [9.596, 5.05, 16.861], [3.352, 8.956, 22.026], [3.345, 1.955, 22.027], [6.086, 2.096, 19.366], [3.61, 5.537, 19.846], [2.235, 7.206, 21.732], [11.059, 3.643, 15.084], [11.259, 3.703, 23.126], [8.57, 4.323, 12.068], [8.601, 8.955, 22.027], [1.916, 8.953, 23.549], [3.644, 8.863, 19.75], [6.516, 7.332, 17.686], [10.27, 4.647, 13.264], [2.722, 3.67, 15.505], [6.484, 3.558, 14.745], [6.467, 4.914, 16.539], [6.441, 10.638, 18.008], [7.581, 7.259, 12.358], [1.253, 10.717, 18.034], [3.999, 7.061, 17.523], [5.369, 6.483, 16.107], [6.849, 2.071, 16.334], [7.714, 9.713, 11.469], [3.88, 1.827, 12.75], [8.984, 8.574, 14.266], [3.866, 10.588, 17.74], [5.557, 0.485, 15.959], [3.792, 3.726, 17.795], [10.801, 6.958, 15.962], [3.691, 5.905, 12.006], [1.325, 10.733, 15.198], [9.656, 2.489, 17.22]]}, "notes_on_the_results": {"known_limit": "Where our DFT code holds a lanthanide's 4f shell in the core, it uses pslibrary's PAW files with an added f projector. That projector was set by agreement with VASP, so a repeat in VASP isn't wholly independent. "}, "run_times": ["melt and quench of 2 cells with the learned potential PET-MAD, 64 runs (165 atoms): 2,145 to 5,283 s each on 4 vCPUs (AMD EPYC, Intel Xeon).", "r²SCAN relaxation in our DFT code, 126 runs (165 atoms): 118 to 1,327 s each on 16 vCPUs (AMD EPYC, Intel Xeon).", "HSE06 single point in our DFT code, 4 runs (165 atoms): 868 to 1,175 s each on 16 vCPUs (AMD EPYC, Intel Xeon)."]}